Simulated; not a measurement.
{"formula": "Hf2PtAl3", "space_group": "R-3m", "property": "magnetic moments under pressure", "method": {"name": "r²SCAN, from cells of slightly less and more volume with the shape and atoms relaxed, at 0 K", "program": "dft", "known_error": "In our tests of r²SCAN on three strongly magnetic metals, the net moment's fall with pressure was within 12% of the measured one in two of them, but three times too small in YFe₂, and in 29 crystals whose d ln m/d ln V was 1 or more, another meta-GGA found no magnetic order in half, and typically differed by a factor of two in the rest."}, "notes": ["The values leave out spin–orbit coupling."], "caution": "The crystal's structure or ground state is in some doubt; see the notes after the results.", "values": {"log_moment_slope_with_log_volume": 4.07, "hydrostatic_bulk_modulus_GPa": 154}, "structure": {"cell": {"a": 5.267, "c": 12.598}, "sites": [["Hf", "6c", 0, 0, 0.3742], ["Pt", "3a", 0, 0, 0], ["Al", "9d", 0.5, 0, 0.5]], "relaxed_in": "r²SCAN", "starting_structure": "a calculated one, made by putting other elements into a structure from the Materials Project or the Crystallography Open Database and relaxing it with the learned potential PET-OMat"}, "ground_state": {"method": "r²SCAN", "program": "dft", "energy_above_hull_meV_per_atom": 9, "magnetic_order": "antiferromagnetic", "kind_of_order_is_decided_in_this_method": false}, "notes_on_the_results": {"notes": ["With 2% less and more volume (steps of 0.02 in ln V), and the shape and atoms relaxed, in the same magnetic order, the pressure changes by +3.20 and −2.95 GPa, which is a bulk modulus of 154 GPa. Each 1% of volume changes a by 0.36% and c by 0.29%.", "The integral of the spin density's size, which is 0.15 μB per atom, changes by −8.73% when squeezed and by +7.53% when stretched, so d ln m/d ln V is 4.07.", "The remaining notes are on the crystal's structure and ground state.", "The crystal lies 9 meV per atom above another structure of this formula, one from our own calculations in space group Ama2.", "The magnetic order is undecided, since the lowest states are too close to rank with confidence. Only some starts reach its moments, and DFT often gives such a metal moments that the real one lacks, so this one's may not be real.", "Spin–orbit coupling takes the ground state's density of states at the Fermi level from 0.35 to 0.46 per eV per atom.", "Spin–orbit coupling takes the ground state's largest spin moment from 0.22 to 0.07 μB."]}, "run_times": {"this_property": ["r²SCAN relaxation in a fixed cell, 5 runs (12 atoms, 500 k-points, spin-polarised): from 12 s (1 step) to 27 s (3 steps) on 16 vCPUs (AMD EPYC), summing to 91 s."]}}